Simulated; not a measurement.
{"formula": "Fe2GeI8", "space_group": "C2/m", "property": "altermagnetism and spin splitting", "method": {"name": "r²SCAN+U+rVV10 (U = 2.5 eV on Fe)", "program": "dft", "known_error": "Its classing of a given order agreed with a second analysis for all 137 antiferromagnets in our tests, so it is as sure as the calculated order and structure."}, "notes": ["These values belong to the calculated collinear order, which may well not be the real one, and another order would have others.", "In the calculated order, spins are opposed in all of the Fe–Fe pairs at 5.13 Å and in none at 5.28 Å. The real crystal's pattern can be another.", "The values leave out spin–orbit coupling.", "The remaining notes are on the crystal's structure and ground state.", "In our tests on five chlorides and bromides, the gap in r²SCAN with a U was up to 1.5 eV too narrow.", "r²SCAN+U+rVV10 can choose the wrong magnetic order, or give one to a crystal that really has none."], "caution": "The crystal's structure or ground state is in some doubt; see the notes after the results.", "values": {"is_altermagnet": false, "largest_spin_moment_within_a_sphere_μB": 3.79}, "structure": {"cell": {"a": 14.586, "b": 8.528, "c": 6.899, "beta": 93.24}, "sites": [["Fe", "4i", 0.1747, 0, 0.6228], ["Ge", "2a", 0, 0, 0], ["I", "4i", 0.1754, 0, 0.2503], ["I", "4i", 0.3399, 0, 0.7443], ["I", "8j", 0.086, 0.2382, 0.7513]], "relaxed_in": "r²SCAN+U+rVV10 (U = 2.5 eV on Fe)", "starting_structure": "a calculated one from the Alexandria database"}, "ground_state": {"method": "r²SCAN+U+rVV10", "program": "dft", "energy_above_hull_meV_per_atom": 129, "magnetic_order": "antiferromagnetic"}, "notes_on_the_results": {"notes": ["It isn't an altermagnet, since a translation takes one spin's atoms to the other's, which makes the two spins' bands the same at every k-point. None of the orders that were searched is one.", "The remaining notes are on the crystal's structure and ground state.", "The crystal's relaxation moved far from the starting structure."]}}